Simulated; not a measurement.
{"formula": "ScCrO4", "space_group": "I4_1/amd", "property": "surface energy and work function", "of": {"face": "(1 0 1)", "termination": "O, with CrO at 1.70 Å and 2 O at 2.48 Å beneath it as cut"}, "method": {"name": "r²SCAN on a slab", "program": "dft"}, "notes": ["The cut isn't flat, but goes round some atoms.", "The cut breaks 19.5 Sc–O (2.14 to 2.34 Å) bonds per nm², for the two new faces together.", "The slab is bare and stoichiometric. A learned potential (PET-OMat) chose its cut and starting positions, from which r²SCAN relaxed it.", "The remaining notes are on the crystal's structure and ground state.", "Without a U, r²SCAN can turn an insulating oxide or halide with moments into a metal.", "r²SCAN can give a metal moments that are too large, or that the real one lacks, and can choose the wrong order."], "caution": "Some of these results are doubtful; see the notes after them.", "values": {"surface_energy_J_per_m2": null, "work_function_eV": null}, "structure": {"origin_choice": 2, "cell": {"a": 6.768, "c": 6.07}, "sites": [["Sc", "4a", 0, 0.75, 0.125], ["Cr", "4b", 0, 0.25, 0.375], ["O", "16h", 0, 0.0591, 0.1962]], "relaxed_in": "r²SCAN", "starting_structure": "a calculated one from the Alexandria database", "slab": {"atoms": 36, "thickness_A": 13.6, "surface_cell": {"a": 5.67, "b": 5.67, "gamma": 106.7}}}, "ground_state": {"method": "r²SCAN", "program": "dft", "energy_above_hull_meV_per_atom": 52, "magnetic_order": "ferromagnetic"}, "notes_on_the_results": {"notes": ["The slab, or the cell that it's set against, may not have kept the crystal's state of spins and orbitals. So its figures are unreliable, and none is given as a value.", "In r²SCAN+U (U = 1 eV on Cr) the crystal is a metal. Here it's relaxed and cut without the U, which our slabs keep only for closed shells, or for magnets with a clear gap. The slab's d or f electrons may still have settled in other orbitals than the crystal's, which isn't checked directly.", "The remaining notes are on the crystal's structure and ground state.", "The crystal's relaxation began in space group Fddd with 12 atoms in the primitive cell, and ended within 0.03 Å of the higher symmetry of space group I4_1/amd.", "The Cr ions lie on a symmetry axis and, by a rough count from the net moment, may have their d level partly filled. Uniform strains that split it led to no clearly lower state, but no run started from a Jahn–Teller distortion that alternates from ion to ion. So r²SCAN could have missed a gap that needs such a distortion, or an order of the orbitals or charges."], "on_the_method": {"known_error": "None applies, since it gives no value."}}, "run_times": {"this_property": ["The learned potential PET-OMat, first guess at the structure, which DFT may not use (12 atoms): 10 s on 4 vCPUs (AMD EPYC).", "The learned potential PET-OMat, screening and relaxations of candidate slabs, 3 runs (at most 96 atoms): from 2.0 min (1 face) to 15 min (13 faces) on 16 vCPUs (AMD EPYC), summing to 19 min.", "r²SCAN relaxation in a fixed cell, 3 runs (spin-polarised, cell with vacuum): from 2.3 min (48 atoms, 36 k-points, 9 steps) to 16 min (72 atoms, 28 k-points, 16 steps) on 16 vCPUs (AMD EPYC), summing to 24 min.", "r²SCAN single point, 6 runs (spin-polarised): from 33 s (12 atoms, 1,500 k-points) to 8.0 min (72 atoms, 60 k-points, cell with vacuum) on 16 vCPUs, summing to 16 min.", "Together these used 16 vCPU-hours.", "These runs were for 3 cuts of its faces together."]}}